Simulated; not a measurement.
{"formula": "Sr3Ag3Sn", "space_group": "C2/m", "property": "plasma frequency and Fermi velocity", "method": {"name": "r²SCAN", "program": "The DFT code and BoltzTraP2 26.3.1", "known_error": "In our tests on 28 metals, its plasma frequencies missed the measured ones by 13% in the median and were mostly too high, most of all in the magnets Fe and FeSn, at 1.7 and 2.6 times the measured."}, "notes": ["BoltzTraP2 interpolated the bands from 1009 irreducible k-points. The sums over the Fermi surface are at 300 K, without spin–orbit coupling. The plasma frequency is Drude's, unscreened. All electrons are taken to have one mean free path λ, which isn't calculated. Correlations that make electrons heavier are left out."], "caution": "The crystal's structure or ground state is in some doubt; see the notes after the results.", "structure": {"cell": {"a": 11.796, "b": 4.736, "c": 16.914, "beta": 111.92}, "sites": [["Sr", "4i", 0.08, 0, 0.4071], ["Sr", "4i", 0.1015, 0, 0.9251], ["Sr", "4i", 0.2648, 0, 0.224], ["Ag", "4i", 0.3835, 0, 0.4383], ["Ag", "4i", 0.3934, 0, 0.9255], ["Ag", "4i", 0.4479, 0, 0.7767], ["Sn", "4i", 0.2302, 0, 0.6306]], "relaxed_in": "r²SCAN", "starting_structure": "a calculated one from the Alexandria database"}, "values": {"plasma_frequency_eV": 2.57, "rms_fermi_velocity_1e5_m_per_s": 4.28, "resistivity_times_mean_free_path_1e-16_ohm_m2": 34.3, "lowest_plasma_frequency_eV": 1.36, "highest_plasma_frequency_eV": 3.2, "resistivity_times_mean_free_path_along_best_axis_1e-16_ohm_m2": 22.5, "resistivity_times_mean_free_path_along_worst_axis_1e-16_ohm_m2": 110}, "ground_state": {"method": "r²SCAN", "program": "dft", "energy_above_hull_meV_per_atom": 88, "magnetic_order": "none"}, "notes_on_the_results": {"notes": ["The plasma frequency is 3.20 eV along b, 2.79 at 5° from [101] and 1.36 at 17° from [10−1], with a root mean square of 2.57. On their own k-mesh, these sums have 0.43 states per eV and atom at the Fermi level.", "The resistivity times λ is 22.5 × 10⁻¹⁶ Ω m² along b, 29.5 at 5° from [101] and 110 at 16° from [10−1], with a harmonic mean of 34.3.", "The remaining notes are on the crystal's structure and ground state.", "The crystal's relaxation moved far from the starting structure."]}, "run_times": {"this_property": ["r²SCAN single point with band energies, 8 runs (14 atoms, 120 k-points): from 29 s (bands at 61 k-points) to 92 s (bands at 320 k-points) on 16 vCPUs, summing to 7.1 min.", "BoltzTraP2, band interpolation and Boltzmann transport, 4 runs (14 atoms, 8 bands): from 3 s (61 irreducible k-points) to 6 s (1,009 irreducible k-points) on 4 vCPUs (AMD EPYC), summing to 17 s.", "Together these used 1.9 vCPU-hours."]}}